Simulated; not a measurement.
{"formula": "HfAl4C4", "space_group": "P-3m1", "property": "pair of antisites", "of": {"defect": "Al and Hf on each other's sites", "charge": 0}, "method": {"name": "r²SCAN supercell, relaxed in a fixed cell", "program": "dft", "known_error": "It wasn't checked against measurement; in seven tests a larger cell changed it by up to 0.34 eV, and may change it by more where the two atoms aren't neighbours or leave their sites."}, "notes": ["Two nearby atoms of unlike elements, from among Al and Hf, were exchanged in a supercell of 126 atoms that repeats every 8.8 Å, and all atoms were relaxed in the fixed cell.", "An element's sites are numbered in the order in which the structure lists them.", "The values leave out spin–orbit coupling."], "values": {"energy_to_exchange_two_nearby_atoms_eV": 2.83}, "structure": {"cell": {"a": 3.326, "c": 21.924}, "sites": [["Hf", "2d", "1/3", "2/3", 0.0608], ["Al", "2c", 0, 0, 0.165], ["Al", "2c", 0, 0, 0.3514], ["Al", "2d", "1/3", "2/3", 0.5454], ["Al", "2d", "1/3", "2/3", 0.7322], ["C", "1a", 0, 0, 0], ["C", "1b", 0, 0, 0.5], ["C", "2c", 0, 0, 0.2531], ["C", "2d", "1/3", "2/3", 0.6328], ["C", "2d", "1/3", "2/3", 0.8768]], "relaxed_in": "r²SCAN", "starting_structure": "a calculated one from the Materials Cloud three-dimensional crystals database, as copied in the data set Massive Atomic Diversity"}, "ground_state": {"method": "r²SCAN", "program": "dft", "energy_above_hull_meV_per_atom": 12, "magnetic_order": "none"}, "notes_on_the_results": {"notes": ["The cheapest pair is Al1–Hf (2.98 Å), whose exchange takes 2.83 eV.", "The mean distance to the atoms that were nearest to each site goes from 2.08 to 2.15 Å with Hf on Al1's site (4 C) and from 2.35 to 2.35 Å with Al on Hf's site (6 C, which end at 2.20 to 2.51 Å).", "A learned potential (PET-OMat) gave DFT its first guesses, and found no other low minimum by pushing the atoms around this pair, leaving aside any in which it goes back. Also relaxed: Al4–Hf (4.93 Å), 0.20 eV higher; Al2–Hf (6.65 Å), 0.23 eV higher; Al2–Hf (7.44 Å), 0.24 eV higher."]}, "run_times": {"this_property": ["Choice of a supercell: 2 s on 16 vCPUs (Intel Xeon).", "The learned potential PET-OMat, relaxations of a supercell with an antisite pair (126 atoms, 4 defect positions): 50 s on 16 vCPUs (AMD EPYC).", "r²SCAN relaxation in a fixed cell, 5 runs (126 atoms, 12 k-points): from 65 s to 88 s (both of those: 4 steps) on 16 vCPUs (AMD EPYC), summing to 6.4 min.", "r²SCAN single point, 2 runs: 49 s (18 atoms, 784 k-points) and 7.9 min (126 atoms, 112 k-points) on 16 vCPUs (AMD EPYC).", "r²SCAN single point (18 atoms, 84 k-points): 21 s on 4 vCPUs (AMD EPYC).", "Together these used 4.3 vCPU-hours.", "Its runs, timed or not, include those on the perfect crystal."]}}